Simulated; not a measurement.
{"series": "A molecule breaks one of a surface atom's bonds (the proton's relay: none; the surface: amorphous Si₂N₂O with 1.7 NH₂, 3.4 OH and 3.4 NH per nm²; the site: 2; the bond: to *N (a back bond); the atom's end groups: (NH₂); the atom's bonds to the solid: 3)", "what_changes": "the etchant", "about": "These values are gathered from the members' own records, and the series may have further members that aren't given here. A pair of members is compared in the methods that have both. The methods disagree on it if two put it in opposite orders, each by more than any stated margin, and it's otherwise too close to tell if one is within that margin. Signs are counted likewise. A percentage is null where the mean size is within the margin. Agreement between methods doesn't show that they're right.", "quantities": [{"quantity": "the barrier from the lowest earlier minimum on the surface to the saddle, in eV"}, {"quantity": "the largest rise on the whole way from the reactants to the products, any desorption included, in eV"}, {"quantity": "the saddle's energy from the gas, in eV"}, {"quantity": "the adsorption energy, in eV"}, {"quantity": "the reaction energy, in eV", "methods_and_checks": ["Plane-wave PAW DFT on slabs in VASP 6.6.1, with no zero-point terms. A learned potential proposed the structures, r²SCAN+rVV10 converged them, and any other method is a single point on those. Where 17 saddles from the same search were set against experiments, mostly for small molecules on silicon and metals, r²SCAN+rVV10's energy from the gas was off by 0.38 eV on average (70% of their mean size), and too low in 16. Against seven measured activation energies of eliminations from silanes, halodisilanes and germanes in the gas, r²SCAN+rVV10 with zero-point terms was off by 0.18 eV on average (8%), and missed our mark on the changes between like reactions (0.28 eV off, or about 100% of their mean size). On those molecules ωB97M-V (7%) and CCSD(T) (5%) met our marks. The highest step of one atom's removal didn't predict the measured activation energies of eight whole etches of Si and SiO₂, and missed our mark. Three of those, all by halogens or their atoms, had a stage for which no path to a stable product was found, and the other five were off by 0.8 eV on average (about 80%). These checks, and any counts of repeated searches, are from calculations in our DFT code, another code. The quickest 26 of 28 steps that were searched afresh in both codes had the same sort of outcome, though in one a search found only a part of the path. Their r²SCAN+rVV10 barriers and other energies differed by a mean 0.018 eV (under 2%), and by at most 0.05 eV but for two reaction energies (0.13 and 0.28 eV), whose searches probably found different products. The other 2 weren't compared. RPBE has no dispersion term, so can put a state that dispersion binds, as it does a large adsorbed molecule, far too high. The methods' agreement is therefore also counted without it."], "agreement": {"margin": 0.03, "all methods but RPBE": {"on_each_pair's_order": {"agree": 3, "disagree": 0}}, "all methods": {"on_each_pair's_order": {"agree": 3, "disagree": 0}}, "HSE06-D3(BJ) against r²SCAN+rVV10": {"on_each_pair's_order": {"agree": 3, "disagree": 0}, "mean_difference": 0.0867, "mean_absolute_difference_as_percent_of_the_mean_size": 18.8}, "rev-vdW-DF2 against r²SCAN+rVV10": {"on_each_pair's_order": {"agree": 3, "disagree": 0}, "mean_difference": 0.163, "mean_absolute_difference_as_percent_of_the_mean_size": 35.5}, "RPBE against r²SCAN+rVV10": {"on_each_pair's_order": {"agree": 3, "disagree": 0}, "mean_difference": 0.783, "mean_absolute_difference_as_percent_of_the_mean_size": 170.3}}}]}